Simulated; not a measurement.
{"formula": "Zr3Pd3Zn2", "space_group": "P6_3/mcm", "property": "plasma frequency and Fermi velocity", "method": {"name": "r²SCAN", "program": "The DFT code and BoltzTraP2 26.3.1", "known_error": "In our tests on 28 metals, its plasma frequencies missed the measured ones by 13% in the median and were mostly too high, most of all in the magnets Fe and FeSn, at 1.7 and 2.6 times the measured."}, "notes": ["BoltzTraP2 interpolated the bands from 429 irreducible k-points. The sums over the Fermi surface are at 300 K, without spin–orbit coupling. The plasma frequency is Drude's, unscreened. All electrons are taken to have one mean free path λ, which isn't calculated. Correlations that make electrons heavier are left out."], "structure": {"cell": {"a": 7.898, "c": 5.239}, "sites": [["Zr", "6g", 0.2559, 0, 0.25], ["Pd", "6g", 0.6023, 0, 0.25], ["Zn", "4d", "1/3", "2/3", 0]], "relaxed_in": "r²SCAN", "starting_structure": "a calculated one from the Alexandria database"}, "values": {"plasma_frequency_eV": 3.24, "rms_fermi_velocity_1e5_m_per_s": 2.82, "resistivity_times_mean_free_path_1e-16_ohm_m2": 14.5, "lowest_plasma_frequency_eV": 2.87, "highest_plasma_frequency_eV": 3.89, "resistivity_times_mean_free_path_along_best_axis_1e-16_ohm_m2": 10.2, "resistivity_times_mean_free_path_along_worst_axis_1e-16_ohm_m2": 18.4}, "ground_state": {"method": "r²SCAN", "program": "dft", "energy_above_hull_meV_per_atom": 36, "magnetic_order": "none"}, "notes_on_the_results": {"notes": ["The plasma frequency is 2.87 eV in the ab plane and 3.89 along c, with a root mean square of 3.24. On their own k-mesh, these sums have 0.90 states per eV and atom at the Fermi level.", "The resistivity times λ is 18.4 × 10⁻¹⁶ Ω m² in the ab plane and 10.2 along c, with a harmonic mean of 14.5."]}, "run_times": {"this_property": ["r²SCAN single point with band energies, 7 runs (16 atoms, 200 k-points): from 11 s (bands at 35 k-points) to 63 s (bands at 320 k-points) on 16 vCPUs, summing to 3.6 min.", "BoltzTraP2, band interpolation and Boltzmann transport, 4 runs (16 atoms, 10 bands): from 7 s (84 irreducible k-points) to 9 s (429 irreducible k-points) on 4 vCPUs (AMD EPYC), summing to 33 s.", "Together these used 61 vCPU-minutes."]}}